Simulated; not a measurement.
{"formula": "ZnInAlO4", "space_group": "Cmcm", "property": "point defect", "of": {"defect": "Mn on Zn's site"}, "method": {"name": "HSE06 supercell at one k-point, with the atoms held where r²SCAN left them after a search in PBEsol, and corrected for its size", "program": "VASP 6.6.1, with our DFT code for the band gap and the permittivities, and pydefect 0.10.1 for the correction", "known_error": "Twelve levels of V to Ni in five semiconductors, none an oxide or halide, lay 0.2 eV too near the valence band on average and up to 0.75."}, "notes": ["Charges from +3 to −1 were calculated, in a supercell of 84 atoms whose images lie 9.7 Å apart. There, at one mean-value k-point, away from Γ, VASP relaxed 29 defect structures with PBEsol, and then, with r²SCAN, the best at each charge that the defect held. A relaxation stops, often at its first step in the second functional, once it is predicted to gain under 4 meV more in the first or 8 meV in the second, and that gain is counted. One that runs out of steps may have up to 50 meV left. The size correction (after Kumagai and Oba) uses a static permittivity of 8.0 to 18.5 by axis.", "Where Mn has a partly filled d or f shell, its levels are less sure, since its structures and spins come from semilocal functionals, and a hybrid too can misplace such a shell.", "Only the nearest neighbours are listed, so longer bonds may be left out.", "The remaining notes are on the crystal's structure and ground state.", "The gap of an oxide of Zn, Cd, In or tetravalent Sn in r²SCAN is often half the real one."], "caution": "Some of these results are doubtful; see the notes after them.", "values": {"host_band_gap_eV": 3.33, "stable_charges": [1, 0], "transition_levels": [{"charges": "+1/0", "above_valence_band_eV": 1.07, "below_conduction_band_eV": 2.26}]}, "structure": {"cell": {"a": 5.771, "b": 8.797, "c": 6.348}, "sites": [["Zn", "4c", 0, 0.3353, 0.25], ["In", "4a", 0, 0, 0], ["Al", "4c", 0, 0.6494, 0.25], ["O", "8f", 0, 0.2409, 0.5213], ["O", "8g", 0.2355, 0.5143, 0.25]], "relaxed_in": "r²SCAN", "starting_structure": "a calculated one from the Alexandria database"}, "ground_state": {"method": "r²SCAN", "program": "our DFT code", "energy_above_hull_meV_per_atom": 92, "magnetic_order": "none"}, "notes_on_the_results": {"notes": ["VASP then ran HSE06 on six of the defect's structures and on the perfect cell, with the atoms held. Those are the states that were stable in r²SCAN or might become so, with any other spin that lay lowest in PBEsol but that neither of the two could hold, and the hybrid hasn't tested any other charge. The valence-band top is the perfect cell's highest level, moved by r²SCAN's step from its k-point to the true top, and the gap of 3.3 eV is HSE06's by our DFT code.", "As the Fermi level rises through the gap, the defect's charge goes from +1 to 0. (+1/0) lies 1.07 eV above the valence-band top and 2.26 eV below the conduction-band bottom. No negative state was found to be stable in the gap.", "Counting from the valence-band top, the study from r²SCAN's energies, in the same gap, has (+2/+1) at 0.50 eV; (+1/0) at 1.50 eV.", "At a charge of +1, with four unpaired electrons and 96% of the atoms' spin on one Mn, it has 4 O at 1.83 to 2.05 Å, where Zn had 4 O at 1.91 to 2.08 Å. At a charge of 0, with five unpaired electrons and 96% of the atoms' spin on one Mn, it has 4 O at 1.97 to 2.14 Å, where Zn had 4 O at 1.91 to 2.08 Å.", "In HSE06 some of the charge is in a band at a charge of −1, so that state is left out.", "HSE06 often makes so wide a gap too narrow, by a few tenths of an eV or, in the widest, by over 2 eV, so levels may lie further from one edge or both than is given, and one just inside the true gap may be missed."]}, "run_times": {"this_property": ["Our DFT code, r²SCAN single point (14 atoms, 60 k-points): 17 s on 4 vCPUs (Intel Xeon).", "Our DFT code, HSE06 single point (14 atoms, 64 k-points): 25 s on 16 vCPUs (AMD EPYC).", "Our DFT code, r²SCAN single point with band energies (14 atoms, 180 k-points, bands at 4 k-points): 10 s on 4 vCPUs (Intel Xeon 6975P-C).", "Our DFT code, r²SCAN DFPT Γ-point phonons, permittivity and Born charges with their ground state (14 atoms, 90 k-points, further k-points of its own for the field's response): 3.3 min on 4 vCPUs (Intel Xeon Platinum 8375C).", "pydefect, finite-size charge corrections, 35 runs: 2 to 4 s each on 4 vCPUs, summing to 98 s.", "Its runs, timed or not, include those on the perfect crystal, and the semilocal search for the defect's structures."]}}